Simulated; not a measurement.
{"formula": "Co3SnB", "space_group": "Pm-3m", "property": "surface energy and work function", "of": {"face": "(1 0 0)", "terminations": ["CoSn, with Co2B at 1.93 Å beneath it as cut", "Co2B, with CoSn at 1.93 Å beneath it as cut"]}, "method": {"name": "r²SCAN on a slab", "program": "dft", "known_error": "In our r²SCAN tests on four faces of Fe and Ni, work functions were 0.25 to 1.0 eV too low, and Fe's mean surface energy matched measurement; other magnets' are untested."}, "notes": ["The slab was started in the crystal's magnetic order, and no other was tried at the face.", "The surface stress is rough: in our test on one face of a metal, it went from 0.8 to 1.9 N/m with the mesh and the thickness.", "The moments are sizes, for each element's outermost atoms, however deep those lie. Each is within a sphere whose radius is about 0.4 of its atom's shortest bond, so a change in that bond at the face changes the value by that alone.", "The cut breaks 26.9 Co–Co (2.73 Å), 26.9 Co–Sn (2.73 Å) and 6.7 Co–B (1.93 Å) bonds per nm², for the two new faces together.", "The slab's two sides differ, so its energy and stress are their means, and any pair of numbers is in the order of the terminations.", "The slab is bare and stoichiometric. A learned potential (PET-OMat) chose its cut and starting positions, from which r²SCAN relaxed it, with its middle held. A reconstruction may have been missed, and no other thickness was tried.", "The values leave out spin–orbit coupling.", "The remaining notes are on the crystal's structure and ground state.", "r²SCAN puts the magnetic metals Cr, Fe and Co too low in energy beside many of their compounds, so one that has been made can seem unstable, most of all where that element is among its competing phases. r²SCAN puts grey tin, the reference for Sn, about 0.1 eV per atom too far below white tin, the metal (against the real difference in Mehl et al., arXiv:2010.07168). So a metal's formation energy can be about 0.1 eV too high for each Sn atom, as our fit to measured intermetallics also finds, with a wide scatter. That changes its energy above the hull only where elemental Sn is a competing phase.", "r²SCAN can give a metal moments that are too large, or that the real one lacks, and can choose the wrong order."], "structure": {"cell": {"a": 3.857}, "sites": [["Co", "3c", 0, 0.5, 0.5], ["Sn", "1a", 0, 0, 0], ["B", "1b", 0.5, 0.5, 0.5]], "relaxed_in": "r²SCAN", "starting_structure": "a calculated one from the Alexandria database", "slab": {"atoms": 15, "thickness_A": 11.6, "surface_cell": {"a": 3.86, "b": 3.86, "gamma": 90.0}}}, "values": {"mean_surface_energy_J_per_m2": 1.71, "work_function_eV": [4.37, 5.2], "mean_tensile_surface_stress_averaged_over_directions_N_per_m": 1.9, "outer_atoms_move_out_from_slab_middle_A": [{"Co": -0.05, "Sn": 0.05}, {"Co": -0.18, "B": 0.14}], "moment_within_spheres_of_topmost_atoms_μB": [{"Co": 1.28}, {"Co": 1.1}], "their_moment_within_spheres_in_the_crystal_μB": [{"Co": 1.01}, {"Co": 1.01}]}, "ground_state": {"method": "r²SCAN", "program": "dft", "energy_above_hull_meV_per_atom": 136, "magnetic_order": "ferromagnetic"}, "run_times": {"this_property": ["The learned potential PET-OMat, first guess at the structure, which DFT may not use (5 atoms): 12 s on 4 vCPUs (AMD EPYC).", "The learned potential PET-OMat, screening and relaxations of candidate slabs, 3 runs (at most 96 atoms): from 34 s (1 face) to 2.0 min (7 faces) on 16 vCPUs (AMD EPYC), summing to 3.4 min.", "r²SCAN relaxation in a fixed cell (15 atoms, 100 k-points, spin-polarised, cell with vacuum, 4 steps): 42 s on 4 vCPUs (AMD EPYC 9R45).", "r²SCAN relaxation in a fixed cell, 4 runs (spin-polarised, cell with vacuum): from 27 s (25 atoms, 49 k-points, 4 steps) to 1.8 min (50 atoms, 28 k-points, 5 steps) on 16 vCPUs (AMD EPYC), summing to 3.8 min.", "r²SCAN single point, 7 runs (spin-polarised): from 26 s (15 atoms, 225 k-points, cell with vacuum) to 2.3 min (50 atoms, 60 k-points, cell with vacuum) on 16 vCPUs, summing to 8.5 min.", "r²SCAN single point, 3 runs (5 atoms, spin-polarised): from 17 s (3,000 k-points) to 41 s (3,600 k-points) on 4 vCPUs, summing to 83 s.", "Together these used 4.3 vCPU-hours.", "These runs were for 5 cuts of its faces together."]}}